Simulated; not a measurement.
{"series": "F in place of Se at the dislocations of ZnSe", "what_changes": "the dislocation", "about": "These values are gathered from the members' own records, and the series may have further members that aren't given here. A pair of members is compared in the methods that have both. The methods disagree on it if two put it in opposite orders, each by more than any stated margin, and it's otherwise too close to tell if one is within that margin. Signs are counted likewise. A percentage is null where the mean size is within the margin. Agreement between methods doesn't show that they're right.", "quantities": [{"quantity": "the binding energy at the best place found, with the Fermi level at mid-gap unless a note says otherwise, in eV (positive for attraction)", "methods_and_checks": ["Plane-wave PAW DFT, on periodic arrays of dislocations 1 to 4 nm apart. r²SCAN relaxed the structures, and the other methods are single points. This kind of calculation missed its small check against measurements. In Si, r²SCAN binds neutral O 44% and neutral B 90% more strongly than measured, and neutral Au 53% more weakly, though measurements average over sites. A weaker check of sites, mostly against images of nitride alloys, passed with 9 of 10: in eight cases in GaN, AlN and diamond (four from one experiment) r²SCAN puts the solute on the observed side of the core, as its size alone would, and in GaN it picks the dislocation that gathers more Al, but not the one that gathers more Mg. Binding energies in other hosts, and the charge levels, are unchecked."], "members": [{"member": "30° Shockley partial (Se core)", "note": "Its charge is +1 at the core and +1 in the perfect crystal. Its record lists doubts.", "r²SCAN": 1.68, "HSE06": 1.72, "dielectric-dependent r²SCAN hybrid": 1.75}, {"member": "30° Shockley partial (Zn core)", "note": "Its charge is +1 at the core and +1 in the perfect crystal. Its record lists doubts.", "r²SCAN": -0.03, "HSE06": -0.07, "dielectric-dependent r²SCAN hybrid": -0.05}, {"member": "perfect screw dislocation (glide set)", "note": "Its charge is +1 at the core and +1 in the perfect crystal.", "r²SCAN": 1.11, "HSE06": 1.09, "dielectric-dependent r²SCAN hybrid": 1.14}], "agreement": {"margin": 0.03, "all methods": {"on_each_member's_sign": {"agree": 2, "disagree": 0, "too_close_to_tell": 1}, "on_each_pair's_order": {"agree": 3, "disagree": 0}}, "HSE06 against r²SCAN": {"on_each_member's_sign": {"agree": 2, "disagree": 0, "too_close_to_tell": 1}, "on_each_pair's_order": {"agree": 3, "disagree": 0}, "mean_difference": -0.00667, "mean_absolute_difference_as_percent_of_the_mean_size": 3.5, "mean_absolute_difference_in_changes_between_members_as_percent_of_their_mean_size": 4.7}, "dielectric-dependent r²SCAN hybrid against r²SCAN": {"on_each_member's_sign": {"agree": 2, "disagree": 0, "too_close_to_tell": 1}, "on_each_pair's_order": {"agree": 3, "disagree": 0}, "mean_difference": 0.0267, "mean_absolute_difference_as_percent_of_the_mean_size": 4.3, "mean_absolute_difference_in_changes_between_members_as_percent_of_their_mean_size": 5.3}}}]}